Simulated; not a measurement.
{"series": "Core levels after a step on β-Si₃N₄(0001) with 6.0 NH₂ and 6.0 NH per nm²: first a precursor of Si binds at N–H and loses Cl as HCl; and in this step an H atom takes the grafted group's Cl, as HCl", "what_changes": "the rest of the precursor", "about": "These values are gathered from the members' own records, and the series may have further members that aren't given here. A pair of members is compared in the methods that have both. The methods disagree on it if two put it in opposite orders, each by more than any stated margin, and it's otherwise too close to tell if one is within that margin. Signs are counted likewise. A percentage is null where the mean size is within the margin. Agreement between methods doesn't show that they're right.", "quantities": [{"quantity": "Si 2p3/2 binding energy from the clean face's vacuum level, in eV", "methods_and_checks": ["Plane-wave PAW DFT in VASP 6.6.1, as the difference of total energies with and without a core hole, corrected on a surface for the hole's periodic images. Each functional takes the same structure, which r²SCAN+rVV10 in our DFT code relaxed, mostly from a learned potential's proposal. Each element's binding energies are tied to one measured line, so the functionals' agreement on their size shows little, and it's their changes between members that test them. The runs have a frozen core, and on our test molecules r²SCAN's 2p shifts of Al, Si, P and S were on average 6 to 7% larger than all-electron PySCF's, by up to 0.6 eV, and some metals' were off by as large a share or more. A small shift whose initial- and final-state parts nearly cancel can be off by a larger one. A member with unlike atoms of an element gives the sort that its note names. Unless the quantity names an element, that atom can be of another element from one member to the next, as the one that binds comes first. Outside metals each face has its own zero, its vacuum level, so a change of binding energy between faces includes that of their potentials, and spectra wouldn't show it as it stands. Members can differ in their site and coverage, and their own records have the known errors."], "members": [{"member": "SiCl₄", "note": "2p3/2 of Si in Cl2Si, bonded to 2 Cl, and to N of the surface; its own record has a doubt; its sort is unchecked against measurements. Its energy was slow to settle, probably as electrons drifted into a level that the hole pulls down, so every functional's value may include some or all of that transfer.", "r²SCAN": 106.32, "HSE06": 106.53, "PBEsol": 106.09}, {"member": "Si₂Cl₆", "note": "2p3/2 of Si in Cl4Si2, bonded to Cl and Si, and to N of the surface; its own record has a doubt; its sort is unchecked against measurements. Its energy was slow to settle, probably as electrons drifted into a level that the hole pulls down, so every functional's value may include some or all of that transfer.", "HSE06": 105.66, "PBEsol": 105.3}]}, {"quantity": "Cl 2p3/2 binding energy from the clean face's vacuum level, in eV", "methods_and_checks": ["Plane-wave PAW DFT in VASP 6.6.1, as the difference of total energies with and without a core hole, corrected on a surface for the hole's periodic images. Each functional takes the same structure, which r²SCAN+rVV10 in our DFT code relaxed, mostly from a learned potential's proposal. Each element's binding energies are tied to one measured line, so the functionals' agreement on their size shows little, and it's their changes between members that test them. The runs have a frozen core, and on our test molecules r²SCAN's 2p shifts of Al, Si, P and S were on average 6 to 7% larger than all-electron PySCF's, by up to 0.6 eV, and some metals' were off by as large a share or more. A small shift whose initial- and final-state parts nearly cancel can be off by a larger one. A member with unlike atoms of an element gives the sort that its note names. Unless the quantity names an element, that atom can be of another element from one member to the next, as the one that binds comes first. Outside metals each face has its own zero, its vacuum level, so a change of binding energy between faces includes that of their potentials, and spectra wouldn't show it as it stands. Members can differ in their site and coverage, and their own records have the known errors."], "members": [{"member": "SiCl₄", "note": "2p3/2 of Cl in Cl2Si, bonded to Si; its sort is unchecked against measurements", "r²SCAN": 204.04, "HSE06": 204.05, "PBEsol": 203.92}, {"member": "Si₂Cl₆", "note": "2p3/2 of Cl in Cl4Si2, bonded to Si; its sort is unchecked against measurements", "r²SCAN": 204.53, "HSE06": 204.55, "PBEsol": 204.41}], "agreement": {"margin": 0.1, "all methods": {"on_each_member's_sign": {"agree": 2, "disagree": 0}, "on_each_pair's_order": {"agree": 1, "disagree": 0}}, "HSE06 against r²SCAN": {"on_each_member's_sign": {"agree": 2, "disagree": 0}, "on_each_pair's_order": {"agree": 1, "disagree": 0}, "mean_difference": 0.015, "mean_absolute_difference_as_percent_of_the_mean_size": 0.0, "mean_absolute_difference_in_changes_between_members_as_percent_of_their_mean_size": 2.0}, "PBEsol against r²SCAN": {"on_each_member's_sign": {"agree": 2, "disagree": 0}, "on_each_pair's_order": {"agree": 1, "disagree": 0}, "mean_difference": -0.12, "mean_absolute_difference_as_percent_of_the_mean_size": 0.1, "mean_absolute_difference_in_changes_between_members_as_percent_of_their_mean_size": 0.0}}}, {"quantity": "shift from the substrate's own line, of a surface atom that the species has changed, in eV", "methods_and_checks": ["Plane-wave PAW DFT in VASP 6.6.1, as the difference of total energies with and without a core hole, corrected on a surface for the hole's periodic images. Each functional takes the same structure, which r²SCAN+rVV10 in our DFT code relaxed, mostly from a learned potential's proposal. Each element's binding energies are tied to one measured line, so the functionals' agreement on their size shows little, and it's their changes between members that test them. The runs have a frozen core, and on our test molecules r²SCAN's 2p shifts of Al, Si, P and S were on average 6 to 7% larger than all-electron PySCF's, by up to 0.6 eV, and some metals' were off by as large a share or more. A small shift whose initial- and final-state parts nearly cancel can be off by a larger one. A member with unlike atoms of an element gives the sort that its note names. Unless the quantity names an element, that atom can be of another element from one member to the next, as the one that binds comes first. Outside metals each face has its own zero, its vacuum level, so a change of binding energy between faces includes that of their potentials, and spectra wouldn't show it as it stands. Members can differ in their site and coverage, and their own records have the known errors."], "members": [{"member": "SiCl₄", "note": "1s of surface N bonded to H and Si, and to Si of the species; its sort is unchecked against measurements", "r²SCAN": 1.21, "HSE06": 1.24, "PBEsol": 1.14}, {"member": "Si₂Cl₆", "note": "1s of surface N bonded to H and Si, and to Si of the species; its sort is unchecked against measurements", "r²SCAN": 1.19, "HSE06": 1.19, "PBEsol": 1.12}], "agreement": {"margin": 0.1, "all methods": {"on_each_member's_sign": {"agree": 2, "disagree": 0}, "on_each_pair's_order": {"agree": 0, "disagree": 0, "too_close_to_tell": 1}}, "HSE06 against r²SCAN": {"on_each_member's_sign": {"agree": 2, "disagree": 0}, "on_each_pair's_order": {"agree": 0, "disagree": 0, "too_close_to_tell": 1}, "mean_difference": 0.015, "mean_absolute_difference_as_percent_of_the_mean_size": 1.3, "mean_absolute_difference_in_changes_between_members_as_percent_of_their_mean_size": null}, "PBEsol against r²SCAN": {"on_each_member's_sign": {"agree": 2, "disagree": 0}, "on_each_pair's_order": {"agree": 0, "disagree": 0, "too_close_to_tell": 1}, "mean_difference": -0.07, "mean_absolute_difference_as_percent_of_the_mean_size": 5.8, "mean_absolute_difference_in_changes_between_members_as_percent_of_their_mean_size": null}}}]}